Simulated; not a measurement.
{"formula": "ZnNiAl4O8", "space_group": "R3m", "property": "refractive index and optical absorption", "method": {"name": "r²SCAN+U by independent particles, moved to HSE06's gap, without excitons, local fields, phonons or spin–orbit coupling", "program": "dft", "known_error": "We have no test on magnets, and in our tests on 54 other crystals with direct gaps over 1.2 eV, it missed the refractive index measured below the gap by 3% on average."}, "notes": ["In a magnet one shift for all transitions is crude, and those within an ion's own shell, which colour many such crystals, are missing.", "The onsets share the error of HSE06's gap. In our tests on 44 magnetic insulators of 3d metals, HSE06 missed the measured gap, mostly an edge of absorption, by 0.7 eV on average, and was usually too wide.", "The remaining notes are on the crystal's structure and ground state.", "In our tests on oxides of divalent Mn or Ni, the gap in r²SCAN with a U was mostly too narrow, by up to 1.8 eV.", "r²SCAN+U can choose the wrong magnetic order, or give one to a crystal that really has none."], "caution": "Some of these results are doubtful; see the notes after them.", "structure": {"cell": {"a": 5.697, "c": 14.111}, "sites": [["Zn", "3a", 0, 0, 0], ["Ni", "3a", 0, 0, 0.2532], ["Al", "3a", 0, 0, 0.625], ["Al", "9b", 0.1669, 0.8331, 0.4589], ["O", "3a", 0, 0, 0.3919], ["O", "3a", 0, 0, 0.861], ["O", "9b", 0.1477, 0.8523, 0.713], ["O", "9b", 0.1845, 0.8155, 0.2033]], "relaxed_in": "r²SCAN+U (U = 2.4 eV on Ni)", "starting_structure": "a calculated one, made by putting other elements into a structure from the Materials Project or the Crystallography Open Database and relaxing it with the learned potential PET-OMat"}, "values": {"refractive_index_at_long_wavelengths": 1.76, "electronic_permittivity": 3.1, "refractive_index_at_589_nm": 1.78, "abbe_number": 57, "onset_of_direct_absorption_at_1_per_μm_eV": 4.44, "onset_above_band_gap_eV": 0.18, "onset_of_direct_absorption_at_10_per_μm_eV": 6.23, "direct_absorption_at_589_nm_per_μm": 0, "efficiency_of_an_ideal_solar_cell_0.5_μm_thick_by_direct_absorption_percent": 0.0}, "ground_state": {"method": "r²SCAN+U", "program": "dft", "energy_above_hull_meV_per_atom": 31, "magnetic_order": "antiferromagnetic"}, "notes_on_the_results": {"notes": ["Every transition is moved up by 1.07 eV, which makes the least direct gap 4.32 eV, as in HSE06. The band gap in HSE06 is 4.27 eV, and without phonons nothing is absorbed between the two.", "The transition across r²SCAN+U's least direct gap is forbidden or nearly so: its Kane energy 2|p|²/m is under 0.01 eV. The first transition at that point whose mean Kane energy is 1 eV or more lies 1.63 eV higher.", "Some polarisation reaches 1 per μm at 4.38 eV, and at 5.24 eV all of them do, a spread of 0.86 eV. By axis, it is first reached at 5.21 eV across c and 4.39 eV along c. In between, the strongest absorption falls back to 0.99 per μm, at 5.14 eV.", "Up to 11 eV, the mean ε₂, smoothed, has a peak of 1.6 at 9.9 eV.", "The order of its spins splits polarisations that the given structure makes alike, so the spread of the onsets is unsure, and the birefringence may owe something to that order.", "The remaining notes are on the crystal's structure and ground state.", "The crystal's structure is within 0.1 Å of space group F-43m.", "The crystal's relaxation began in space group F-43m with 14 atoms in the primitive cell, and didn't keep that symmetry."]}, "run_times": {"this_property": ["HSE06 single point with band energies (28 atoms, 24 k-points, bands at 4 k-points, spin-polarised): 88 s on 16 vCPUs (AMD EPYC).", "r²SCAN+U single point with independent-particle optics, 2 runs (28 atoms, 200 k-points, spin-polarised): 3.4 min (1 k-point for the optics, 50 empty bands) and 24 min (76 empty bands) on 16 vCPUs.", "Together these used 7.6 vCPU-hours."]}}